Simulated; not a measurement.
{"formula": "AcTiAsO2", "space_group": "Cmcm", "property": "electric field gradients and quadrupole couplings", "method": {"name": "r²SCAN", "program": "dft", "known_error": "In our tests on 74 crystals, 83 quadrupole couplings of various elements lay typically 10% from the measured ones, and within 25% four times in five, though small ones can be far off."}, "notes": ["The gradients are for atoms at rest. Vzz is the tensor's principal value of largest size. A coupling is the size of eQVzz/h, for the isotope's tabulated quadrupole moment Q (Stone, IAEA, INDC(NDS)-0833, 2021).", "We haven't compared a gradient at Ac with measurement, so the known error doesn't cover it.", "The values leave out spin–orbit coupling."], "caution": "Some of these results are doubtful; see the notes after them.", "values": {"sites": {"Ac": {"Vzz_1e21_V_per_m2": 22.5, "asymmetry": 0.83}, "Ti": {"Vzz_1e21_V_per_m2": -15.7, "asymmetry": 0.01, "isotope": "49Ti", "quadrupole_coupling_size_MHz": 93.5, "highest_NQR_line_MHz": 20.0}, "As": {"Vzz_1e21_V_per_m2": -17.9, "asymmetry": 0.17, "Vzz_axis": "along b", "isotope": "75As", "quadrupole_coupling_size_MHz": 135, "highest_NQR_line_MHz": 67.8}, "O": {"Vzz_1e21_V_per_m2": -1.01, "asymmetry": 0.45, "isotope": "17O", "quadrupole_coupling_size_MHz": 0.627, "highest_NQR_line_MHz": 0.181}}}, "structure": {"cell": {"a": 3.886, "b": 11.998, "c": 7.273}, "sites": [["Ac", "4c", 0, 0.274, 0.25], ["Ti", "4a", 0, 0, 0], ["As", "4c", 0, 0.5437, 0.25], ["O", "8f", 0, 0.1544, 0.5483]], "relaxed_in": "r²SCAN", "starting_structure": "a calculated one from the Alexandria database"}, "ground_state": {"method": "r²SCAN", "program": "dft", "energy_above_hull_meV_per_atom": 0, "magnetic_order": "none"}, "notes_on_the_results": {"notes": ["By Löwdin's projections, As's p orbital along the axis of Vzz holds 1.41 electrons, and the two across it 1.22 each on average. These counts move charge from anions to cations, so they compare only between sites with like neighbours, and to about 0.03 electron. In our tests an imbalance of under 0.2 electron followed the gradient poorly.", "At Ac, Ti and O, a coarser mesh of k-points may change the gradient by up to a quarter, or by 0.04 × 10²¹ V/m² where it is small.", "Where the asymmetry is near 1, Vzz's sign and axis say little.", "The remaining notes are on the crystal's structure and ground state.", "The ground state's bands, in r²SCAN, touch or overlap only slightly, and that functional can close a real gap."]}, "run_times": {"this_property": ["r²SCAN single point with electric field gradients, 2 runs (10 atoms): 11 s (1,152 k-points) and 38 s (2,400 k-points) on 16 vCPUs.", "r²SCAN single point (10 atoms, 540 k-points): 86 s on 4 vCPUs (Intel Xeon).", "Together these used 19 vCPU-minutes."]}}